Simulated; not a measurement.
{"formula": "MnSnTe2", "space_group": "R-3m", "property": "electric field gradients and quadrupole couplings", "method": {"name": "r²SCAN+rVV10", "program": "dft", "known_error": "In our tests on 74 crystals, none a known magnet or with a U, 83 quadrupole couplings lay typically 10% from the measured ones, but small ones can be far off, and in four salts with nearly degenerate d orbitals Fe's Mössbauer splittings were mostly 1.6 to 3 times too large."}, "notes": ["The gradients are for atoms at rest. Vzz is the tensor's principal value of largest size. A coupling is the size of eQVzz/h, for the isotope's tabulated quadrupole moment Q (Stone, IAEA, INDC(NDS)-0833, 2021).", "Spin–orbit coupling is left out, which can move the gradients at and beside Sn and Te. In our tests it moved some heavy elements' by next to nothing, and Bi's in Bi₂Se₃ by over half.", "The gradients are those of the magnetic state, whose order, uneven filling of the orbitals or slight distortion can give a site a gradient or an asymmetry that the structure's symmetry forbids. Where it makes a site's atoms differ, the largest is given. An NQR line leaves out the hyperfine field of that order, which would split it.", "The remaining notes are on the crystal's structure and ground state.", "r²SCAN+rVV10 can give a metal moments that are too large, or that the real one lacks, and can choose the wrong order."], "caution": "Some of these results are doubtful; see the notes after them.", "values": {"sites": {"Mn": {"Vzz_1e21_V_per_m2": 0.26, "asymmetry": 0.0, "Vzz_axis": "along c", "isotope": "55Mn", "quadrupole_coupling_size_MHz": 2.09, "highest_NQR_line_MHz": 0.627}, "Sn": {"Vzz_1e21_V_per_m2": -0.2, "asymmetry": 0.0}, "Te": {"Vzz_1e21_V_per_m2": 5.02, "asymmetry": 0.0}}}, "structure": {"cell": {"a": 4.279, "c": 21.269}, "sites": [["Mn", "3a", 0, 0, 0], ["Sn", "3b", 0, 0, 0.5], ["Te", "6c", 0, 0, 0.2588]], "relaxed_in": "r²SCAN+rVV10", "starting_structure": "a calculated one from the Alexandria database"}, "ground_state": {"method": "r²SCAN+rVV10", "program": "dft", "energy_above_hull_meV_per_atom": 54, "magnetic_order": "antiferromagnetic"}, "notes_on_the_results": {"notes": ["By Löwdin's projections, Mn's d orbitals hold 5.38 electrons, and dxy + dx²−y² − (dxz + dyz)/2 − dz² is 0.00, with z along the axis of Vzz. These counts move charge from anions to cations, so they compare only between sites with like neighbours, and to about 0.03 electron. A positive imbalance makes Vzz more positive, but uneven p orbitals, which aren't counted, often outweigh it.", "At Sn and Te, a coarser mesh of k-points may change the gradient by up to a quarter, or by 0.04 × 10²¹ V/m² where it is small.", "The remaining notes are on the crystal's structure and ground state.", "A non-collinear magnetic order, of which none was calculated, is likely to be lower."]}, "run_times": {"this_property": ["r²SCAN+rVV10 single point with electric field gradients, 2 runs (8 atoms, spin-polarised): 20 s (1,024 k-points) and 35 s (2,000 k-points) on 16 vCPUs (AMD EPYC).", "r²SCAN+rVV10 single point (8 atoms, 1,024 k-points, spin-polarised): 33 s on 16 vCPUs (AMD EPYC).", "Together these used 23 vCPU-minutes."]}}